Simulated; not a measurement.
{"formula": "KTl3Br6", "space_group": "P2_1/c", "property": "spin–orbit splittings at the band edges", "method": {"name": "r²SCAN with spin–orbit coupling", "program": "dft", "known_error": "In our tests on 11 semiconductors with no atom heavier than tellurium, r²SCAN's split-off energies were typically 5% under the measured ones (in Carrier and Wei, arXiv:cond-mat/0403409), while its gaps are usually too narrow, and its spin splittings have had only one test against measurement (Sakano et al., arXiv:1205.3005)."}, "notes": ["The bands, and so the gap, were made self-consistent with spin–orbit coupling, with no atom moved.", "The crystal has an inversion, which with time reversal keeps every level twofold, so no band's spins are split.", "Coordinates of k are in the reciprocal axes of the conventional cell.", "The remaining notes are on the crystal's structure and ground state.", "The gap of a halide in r²SCAN+rVV10 is typically 25 to 35% too narrow, by our tests."], "values": {"r²SCAN_gap_without_the_coupling_eV": 1.72, "r²SCAN_gap_with_the_coupling_eV": 1.7, "valence_top_at": "near k = (0.27, 0.02, 0)", "conduction_bottom_at": "Γ", "valence_spin_splitting_meV": 0, "valence_spin_splitting_coefficient_α_eV_Å": 0, "conduction_spin_splitting_meV": 0, "conduction_spin_splitting_coefficient_α_eV_Å": 0}, "structure": {"cell": {"a": 7.291, "b": 8.509, "c": 12.651, "beta": 120.87}, "sites": [["K", "2a", 0, 0, 0], ["Tl", "2d", 0.5, 0, 0.5], ["Tl", "4e", 0.1952, 0.0964, 0.7462], ["Br", "4e", 0.1354, 0.1595, 0.4554], ["Br", "4e", 0.285, 0.7154, 0.4272], ["Br", "4e", 0.4095, 0.0589, 0.264]], "relaxed_in": "r²SCAN+rVV10", "starting_structure": "a calculated one from the Alexandria database"}, "ground_state": {"method": "r²SCAN+rVV10", "program": "dft", "energy_above_hull_meV_per_atom": 18, "magnetic_order": "none"}, "notes_on_the_results": {"notes": ["Without the coupling, neither edge is a threefold level that lies clear of the other bands, so no split-off energy is given."]}, "run_times": {"this_property": ["r²SCAN single point (20 atoms, 16 k-points): 27 s on 4 vCPUs (Intel Xeon).", "r²SCAN single point (20 atoms, 60 k-points): 17 s on 16 vCPUs (Intel Xeon).", "r²SCAN single point with band energies, 3 runs (20 atoms, 16 k-points): from 13 s (bands at 34 k-points) to 21 s (bands at 63 k-points) on 16 vCPUs (Intel Xeon), summing to 49 s.", "r²SCAN+SOC single point with band energies (20 atoms, 16 k-points, with a search for the band edges over many further k-points): 29 s on 16 vCPUs (Intel Xeon).", "Together these used 27 vCPU-minutes."]}}